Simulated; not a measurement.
{"formula": "K2MnSnTe4", "space_group": "I-42m", "property": "relaxed structure and formation energy", "method": {"name": "r²SCAN+rVV10", "program": "dft"}, "notes": ["A learned potential took the relaxation's first steps, and DFT finished it. No distortion of lower symmetry was looked for, except any that an order of spins or orbitals brings, so the crystal may be unstable against one.", "The values with spin–orbit coupling rest on a further run, with no atom moved and the spins started along c. All the others leave it out.", "The hull is built from a list of measured and predicted phases of these elements, in the same method. Most of those were relaxed by a learned potential and then loosely by DFT, which in a few left the potential's cell as it was.", "In our tests the cohesive energies of 22 transition metals missed by 0.4 eV per atom on average, and a compound carries its elements' errors in proportion.", "Our list of phases has no other structure of this formula, so none was compared.", "Its gap is called direct or indirect in the zone of the magnetic cell, which is twice as large as the crystal's primitive cell and folds its bands.", "Without a U, the gap in r²SCAN+rVV10 of a compound with moments on an open d shell can be several times too narrow.", "With spin–orbit coupling a gap in r²SCAN+rVV10 is usually too narrow, so it needn't be nearer the real one than the gap without.", "r²SCAN+rVV10 can choose the wrong magnetic order, or give one to a crystal that really has none."], "values": {"formation_energy_eV_per_atom": -0.788, "energy_above_hull_meV_per_atom": 0, "cohesive_energy_eV_per_atom": 3.14, "band_gap_eV": 1.04, "gap_is_direct": false, "least_direct_gap_eV": 1.24, "density_g_per_cm3": 4.76, "volume_Å3_per_atom": 33.21, "magnetic_order": "antiferromagnetic", "kind_of_order_is_decided_in_this_method": true, "net_moment_μB_per_formula_unit": 0.0, "formation_energy_with_spin_orbit_eV_per_atom": -0.783, "band_gap_with_spin_orbit_eV": 0.93, "dimensions_of_bonding": 3, "is_polar": false, "nearest_neighbours_Å": {"Sn–Te": 2.77, "Mn–Te": 2.78, "K–K": 3.6}, "neighbours": {"K": "2 K at 3.60 Å and 8 Te (4 at 3.64 and 4 at 3.65 Å)", "Mn": "4 Te at 2.78 Å [MnTe₄ tetrahedron, angles 99 to 115°]", "Sn": "4 Te at 2.77 Å [SnTe₄ tetrahedron, angles 100 to 115°]", "Te": "1 Sn at 2.77 Å, 1 Mn at 2.78 Å (Sn–Te–Mn 81°) and 4 K (2 at 3.64 and 2 at 3.65 Å)"}, "shortest_distances_of_other_pairs_Å": {"Mn–Sn": 3.6}, "lowest_mixture_of_other_formulas": [{"formula": "K2Mn3Te4", "space_group": "Ibam", "share_of_atoms": 0.375, "formation_energy_eV_per_atom": -0.887, "structure_is_by_analogy": true}, {"formula": "K2SnTe3", "space_group": "Cmce", "share_of_atoms": 0.375, "formation_energy_eV_per_atom": -0.839, "structure_is_from": "the Materials Project"}, {"formula": "K2SnTe5", "space_group": "I4/mcm", "share_of_atoms": 0.167, "formation_energy_eV_per_atom": -0.649, "structure_is_from": "the Materials Project"}, {"formula": "SnTe", "space_group": "Fm-3m", "share_of_atoms": 0.083, "formation_energy_eV_per_atom": -0.283, "structure_is_from": "the Materials Project"}], "energy_above_that_mixture_meV_per_atom": -9}, "structure": {"cell": {"a": 8.593, "c": 7.195}, "sites": [["K", "4c", 0, 0.5, 0], ["Mn", "2a", 0, 0, 0], ["Sn", "2b", 0, 0, 0.5], ["Te", "8i", 0.1743, 0.1743, 0.2512]], "relaxed_in": "r²SCAN+rVV10", "before_relaxation": {"source": "a calculated one, made by putting other elements into a structure from the Materials Project or the Crystallography Open Database and relaxing it with the learned potential PET-OMat", "space_group": "I-42m", "cell": {"a": 8.813, "c": 7.297}, "sites": [["K", "4c", 0, 0.5, 0], ["Mn", "2a", 0, 0, 0], ["Sn", "2b", 0, 0, 0.5], ["Te", "8i", 0.1701, 0.1701, 0.2487]]}}, "notes_on_the_results": {"notes": ["Through its 4 Te, Mn shares edges with 2 Sn. Through its 4 Te, Sn shares edges with 2 Mn. That count leaves out K.", "The formation energy is relative to bcc K, antiferromagnetic δ-Mn (lower in r²SCAN+rVV10 than its usual form), grey Sn and trigonal Te.", "The relaxed crystal is itself among the listed phases, one from our own calculations."], "on_the_method": {"known_error": "On compounds with a large volume per atom in our tests, it missed measured formation enthalpies by 0.06 eV per atom and volumes by 1.7% on average. Its competing phases and elements may have used any of our builds. Put on one zero, their energies agreed within 0.13 meV per atom in nine of ten, but about one magnetic run in fifty ended in another state."}}, "run_times": {"relaxation_and_ground_state": ["r²SCAN+rVV10 single point, 8 runs (spin-polarised): from 19 s (8 atoms, 45 k-points, light settings) to 43 s (8 atoms, 6×6×6 k-mesh) on 4 vCPUs (Intel Xeon), summing to 4.0 min.", "r²SCAN+rVV10 single point, 2 runs (16 atoms, spin-polarised): 9 s (32 k-points, light settings) and 24 s (108 k-points) on 16 vCPUs (AMD EPYC).", "r²SCAN+rVV10 relaxation (8 atoms, 4×4×4 k-mesh, spin-polarised, 6 steps): 11 s on 16 vCPUs (AMD EPYC).", "r²SCAN+rVV10 single point with band energies, 3 runs (16 atoms, spin-polarised): from 10 s (16 k-points, bands at 11 k-points) to 1.8 min (108 k-points, bands at 58 k-points) on 16 vCPUs, summing to 3.0 min.", "r²SCAN+rVV10+SOC single point with band energies, 2 runs (16 atoms, 16 k-points): 32 s (bands at 11 k-points) and 97 s (with a search for the band edges over many further k-points) on 16 vCPUs (Intel Xeon).", "Together these used 1.8 vCPU-hours."]}}